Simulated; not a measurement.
{"formula": "Zr2SeS3", "space_group": "Pmn2_1", "property": "one free layer's structure and bands, and the energy to peel it off the crystal", "method": {"name": "r²SCAN+rVV10, with HSE06 for the gap that is marked so", "program": "dft", "known_error": "In our tests its exfoliation energies lay within the wide scatter of measurements for three crystals and 35% under the one measurement for a fourth, the gaps of 11 monolayers were on average a fifth narrower than tunnelling spectra give on a substrate (which itself narrows them), and the ionisation energies of three dichalcogenides were within 0.15 eV of the usual values on a substrate, so that with the narrow gaps their affinities came out 0.4 to 0.6 eV too large, while wide-gap BN's ionisation energy was 1.5 eV too small. Those tests were all without HSE06."}, "notes": ["The layer is polar, so its ionisation energies and affinities are for its lower face and then its upper one, by the heights in its structure.", "The layer's values leave out spin–orbit coupling.", "The shortest contact between the crystal's layers is Se–S.", "The layer was relaxed with about 14 Å of vacuum between its images, keeping its symmetry, and wasn't tested for distortions or unstable vibrations. Its cell is converged to about 0.3% by its stress, with any steps made between relaxations in fixed cells.", "The space group and the ground state are the bulk crystal's, as are the sizes of the errors in the later notes, though their warnings about the method hold for the layer too."], "caution": "Some of these results are doubtful; see the notes after them.", "structure": {"free_layer": {"layer_group_in_its_standard_setting": "pm11", "cell": {"a": 3.703, "b": 6.414, "gamma": 90.0}, "columns": ["element", "x", "y", "height_Å"], "atoms": [["Zr", 0.5, 0.5858, 0.091], ["Zr", 0.0, 0.082, 0.112], ["Se", 0.5, 0.2506, -1.523], ["S", 0.0, 0.7503, -1.332], ["S", 0.0, 0.4161, 1.51], ["S", 0.5, 0.9183, 1.523]], "relaxed_in": "r²SCAN+rVV10"}, "bulk_crystal": {"cell": {"a": 3.703, "b": 6.414, "c": 12.077}, "sites": [["Zr", "2a", 0, 0.0809, 0], ["Zr", "2a", 0, 0.4149, 0.4979], ["Se", "2a", 0, 0.7504, 0.3647], ["S", "2a", 0, 0.0827, 0.6166], ["S", "2a", 0, 0.4153, 0.1155], ["S", "2a", 0, 0.7496, 0.8797]], "relaxed_in": "r²SCAN+rVV10", "starting_structure": "a calculated one from the Open Quantum Materials Database"}}, "values": {"exfoliation_energy_meV_per_Å2": 16.8, "exfoliation_energy_meV_per_atom": 67, "layer_band_gap_eV": 1.16, "layer_gap_is_direct": null, "layer_least_direct_gap_eV": 1.23, "layer_least_direct_gap_at": "Γ", "layer_band_gap_hse06_eV": 1.6, "layer_ionisation_energy_eV": [6.45, 6.42], "layer_electron_affinity_eV": [5.29, 5.26], "layer_step_in_vacuum_level_eV": 0.03, "layer_magnetic_order": "none", "layer_thickness_between_outermost_nuclei_Å": 3.05, "layer_strain_when_freed_percent": 0.0, "layer_spacing_in_the_crystal_Å": 6.04, "shortest_contact_between_layers_Å": 3.68}, "ground_state": {"method": "r²SCAN+rVV10", "program": "dft", "energy_above_hull_meV_per_atom": 6, "magnetic_order": "none"}, "notes_on_the_results": {"notes": ["The layer's gap comes out indirect, with its valence top at Γ and its conduction bottom at S, but by under 0.1 eV, too little for the method to settle.", "In HSE06, by the DFT code, at the same positions and without spin–orbit coupling or a dipole correction, the layer's gap is 1.60 eV, direct or nearly so. The crystal's gap in HSE06 is 1.53 eV.", "The remaining notes are on the crystal's structure and ground state.", "At its size, the gap in r²SCAN+rVV10 is typically 20 to 40% too narrow, by our tests, and can be under half the real one."]}, "run_times": {"this_property": ["r²SCAN+rVV10 single point, 8 runs: from 10 s (6 atoms, 24 k-points, cell with vacuum) to 28 s (12 atoms, 72 k-points) on 4 vCPUs (AMD EPYC), summing to 2.5 min.", "r²SCAN+rVV10 single point (12 atoms, 72 k-points): 8 s on 16 vCPUs (AMD EPYC).", "r²SCAN+rVV10 relaxation in a fixed cell, 3 runs (6 atoms, 24 k-points, cell with vacuum): from 15 s to 17 s (both of those: 5 steps) on 4 vCPUs (AMD EPYC), summing to 48 s.", "r²SCAN+rVV10 single point with band energies (6 atoms, 24 k-points, bands at 68 k-points, cell with vacuum): 10 s on 16 vCPUs (AMD EPYC).", "r²SCAN+rVV10 single point with band energies, 3 runs (6 atoms, 24 k-points, cell with vacuum): from 10 s (bands at 6 k-points) to 22 s (bands at 21 k-points) on 4 vCPUs (AMD EPYC), summing to 44 s.", "HSE06 single point with band energies (6 atoms, 70 k-points, bands at 4 k-points): 26 s on 32 vCPUs (AMD EPYC).", "HSE06 single point (12 atoms, 64 k-points): 23 s on 16 vCPUs (AMD EPYC).", "Together these used 41 vCPU-minutes."]}}